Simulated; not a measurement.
{"formula": "BaPdIrO6", "space_group": "P312", "property": "shifts of the vibrations at Γ with pressure", "method": {"name": "harmonic modes at Γ, from force constants by displacements in r²SCAN, in cells with 2% less and more volume, with the shape and atoms relaxed, in the same magnetic order", "program": "The DFT code, with our own scripts for the modes and their slopes", "known_error": "We haven't tested a magnet's slopes against measurement, but in 14 insulators without moments, half of 62 measured slopes, all under 10 cm⁻¹ per GPa, were met within 0.4."}, "notes": ["A Grüneisen parameter is −d ln ν/d ln V, and a slope is that times the frequency over the bulk modulus, both at zero pressure and 0 K.", "In our tests, two codes' Grüneisen parameters differed by up to 0.15 for lines above 170 cm⁻¹, and mostly by up to 0.4 for those from 90 to 150, and none under 90 was compared. For a line near 90 cm⁻¹ that pressure softens fast, they were −5.9 and −4.4.", "Polar modes are taken at their transverse frequencies.", "The values leave out spin–orbit coupling.", "The remaining notes are on the crystal's structure and ground state.", "The magnetic orders were compared without spin–orbit coupling, which is strong on Ir, and can change which is lowest.", "r²SCAN can choose the wrong magnetic order, or give one to a crystal that really has none."], "caution": "The crystal's structure or ground state is in some doubt; see the notes after the results.", "structure": {"cell": {"a": 5.228, "c": 5.766}, "sites": [["Ba", "1a", 0, 0, 0], ["Pd", "1d", "1/3", "2/3", 0.5], ["Ir", "1f", "2/3", "1/3", 0.5], ["O", "6l", 0.3784, 0.0094, 0.6859]], "relaxed_in": "r²SCAN", "starting_structure": "a calculated one from the Alexandria database"}, "values": {"highest_mode_slope_cm-1_per_GPa": 4.7, "highest_mode_gruneisen_parameter": 0.64, "least_gruneisen_parameter_of_modes_from_50_cm-1": -0.39, "modes": [{"frequency_cm-1": 88, "symmetry": "E", "allowed_in": "Raman and infrared", "gruneisen_parameter": 3.0, "slope_cm-1_per_GPa": 2.8, "kinetic_energy_and_motion": "Ba 74%"}, {"frequency_cm-1": 104, "symmetry": "A2", "allowed_in": "infrared", "gruneisen_parameter": 1.2, "slope_cm-1_per_GPa": 1.3, "kinetic_energy_and_motion": "Ba 63%, O 25%"}, {"frequency_cm-1": 178, "symmetry": "A2", "allowed_in": "infrared", "gruneisen_parameter": 0.03, "slope_cm-1_per_GPa": 0.1, "kinetic_energy_and_motion": "Ir 49%, Pd 37%"}, {"frequency_cm-1": 223, "symmetry": "E", "allowed_in": "Raman and infrared", "gruneisen_parameter": -0.39, "slope_cm-1_per_GPa": -0.9, "kinetic_energy_and_motion": "O 94%"}, {"frequency_cm-1": 228, "symmetry": "A2", "allowed_in": "infrared", "gruneisen_parameter": 0.79, "slope_cm-1_per_GPa": 1.9, "kinetic_energy_and_motion": "O 76%, Pd 15%"}, {"frequency_cm-1": 283, "symmetry": "E", "allowed_in": "Raman and infrared", "gruneisen_parameter": 0.29, "slope_cm-1_per_GPa": 0.9, "kinetic_energy_and_motion": "Ir 39%, Pd 35%, O 26%"}, {"frequency_cm-1": 304, "symmetry": "E", "allowed_in": "Raman and infrared", "gruneisen_parameter": -0.04, "slope_cm-1_per_GPa": -0.1, "kinetic_energy_and_motion": "O 82%, Pd 17%"}, {"frequency_cm-1": 316, "symmetry": "A1", "allowed_in": "Raman", "gruneisen_parameter": -0.03, "slope_cm-1_per_GPa": -0.1, "kinetic_energy_and_motion": "O 100%"}, {"frequency_cm-1": 497, "symmetry": "E", "allowed_in": "Raman and infrared", "gruneisen_parameter": 1.09, "slope_cm-1_per_GPa": 5.8, "kinetic_energy_and_motion": "O 82%, Pd 15%; stretches Pd–O"}, {"frequency_cm-1": 512, "symmetry": "A2", "allowed_in": "infrared", "gruneisen_parameter": 0.95, "slope_cm-1_per_GPa": 5.2, "kinetic_energy_and_motion": "O 90%; stretches Pd–O"}, {"frequency_cm-1": 528, "symmetry": "E", "allowed_in": "Raman and infrared", "gruneisen_parameter": 1.02, "slope_cm-1_per_GPa": 5.8, "kinetic_energy_and_motion": "O 99%; stretches Pd–O"}, {"frequency_cm-1": 563, "symmetry": "E", "allowed_in": "Raman and infrared", "gruneisen_parameter": 0.82, "slope_cm-1_per_GPa": 4.9, "kinetic_energy_and_motion": "O 98%; stretches Ir–O"}, {"frequency_cm-1": 568, "symmetry": "A1", "allowed_in": "Raman", "gruneisen_parameter": 0.88, "slope_cm-1_per_GPa": 5.3, "kinetic_energy_and_motion": "O 100%; stretches Pd–O"}, {"frequency_cm-1": 574, "symmetry": "A2", "allowed_in": "infrared", "gruneisen_parameter": 0.75, "slope_cm-1_per_GPa": 4.6, "kinetic_energy_and_motion": "O 80%; stretches Ir–O"}, {"frequency_cm-1": 603, "symmetry": "E", "allowed_in": "Raman and infrared", "gruneisen_parameter": 0.81, "slope_cm-1_per_GPa": 5.2, "kinetic_energy_and_motion": "O 94%; stretches Ir–O"}, {"frequency_cm-1": 693, "symmetry": "A1", "allowed_in": "Raman", "gruneisen_parameter": 0.64, "slope_cm-1_per_GPa": 4.7, "kinetic_energy_and_motion": "O 100%; stretches Ir–O"}], "bulk_modulus_GPa": 94, "percent_change_of_axes_for_1_percent_of_volume": {"a": 0.21, "c": 0.59}}, "ground_state": {"method": "r²SCAN", "program": "dft", "energy_above_hull_meV_per_atom": 11, "magnetic_order": "antiferromagnetic"}, "notes_on_the_results": {"notes": ["A separate calculation of its harmonic spectrum, by frozen waves, found no imaginary mode at its own wavevectors.", "The remaining notes are on the crystal's structure and ground state.", "Without a U, the gap in r²SCAN of a compound with moments on an open d shell can be several times too narrow."]}, "run_times": {"this_property": ["r²SCAN relaxation in a fixed cell, 7 runs (18 atoms, 196 k-points, spin-polarised): from 23 s (2 steps) to 36 s (4 steps) on 16 vCPUs (AMD EPYC), summing to 3.3 min.", "r²SCAN finite-difference Γ-point phonons with their ground state, 3 runs (18 atoms, 196 k-points, spin-polarised): 7.0 to 13 min each on 16 vCPUs (Intel Xeon), summing to 27 min.", "Together these used 8.2 vCPU-hours."]}}